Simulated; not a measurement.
{"formula": "SrAg2Se2", "space_group": "P-3m1", "property": "dielectric response", "method": {"name": "r²SCAN perturbation theory for the field, and r²SCAN+rVV10 finite displacements for the vibrations, at 0 K", "program": "dft", "known_error": "In our tests against measurements, in r²SCAN, electronic permittivities over 5, in transition metals' compounds, were typically 16% too high (12 crystals), and static ones under 20 in those compounds were 13% off (10, mostly measured at room temperature)."}, "notes": ["In our tests on crystals that have gaps under 1.5 eV and no Pb or Bi, the electronic permittivity was up to 40% off.", "The indices and the reflectance, at normal incidence, hold well below the gap and above the vibrations, and the polarisability is by Clausius and Mossotti's relation. A single permittivity is a mean over directions, and the single index and the reflectance follow from the mean electronic permittivity. The principal indices are listed lowest first, and the birefringence is their spread.", "Tensors have x along a and y in the plane of a and b, and a Born tensor is that of the atom at its site's listed position, with a row for each direction of the field.", "The listed frequencies are harmonic, at Γ and transverse, with each degenerate set given once. Stability away from Γ wasn't calculated.", "The remaining notes are on the crystal's structure and ground state.", "r²SCAN+rVV10 puts Cu's and Ag's filled d levels too high, so such a compound's gap is typically 0.6 to 1.1 eV too narrow, and can close."], "caution": "Some of these results are doubtful; see the notes after them.", "structure": {"cell": {"a": 4.41, "c": 7.231}, "sites": [["Ag", "2d", "1/3", "2/3", 0.3822], ["Sr", "1a", 0, 0, 0], ["Se", "2d", "1/3", "2/3", 0.76]], "relaxed_in": "r²SCAN+rVV10", "starting_structure": "a calculated one, made by putting other elements into a structure from the Materials Project or the Crystallography Open Database and relaxing it with the learned potential PET-OMat"}, "values": {"static_permittivity": 13.2, "electronic_permittivity": 7.06, "ionic_permittivity": 6.17, "refractive_index": 2.66, "principal_refractive_indices": [2.655, 2.655, 2.663], "birefringence": 0.008, "reflectance_below_the_gap": 0.205, "electronic_polarisability_Å3_per_formula_unit": 19.4, "static_permittivity_tensor": [[13.5, 0, 0], [0, 13.5, 0], [0, 0, 12.6]], "electronic_permittivity_tensor": [[7.05, 0, 0], [0, 7.05, 0], [0, 0, 7.09]], "born_charges_e": [{"site": "Ag", "mean": 1.19, "tensor": [[1.26, 0, 0], [0, 1.26, 0], [0, 0, 1.06]]}, {"site": "Sr", "mean": 2.57, "tensor": [[2.44, 0, 0], [0, 2.44, 0], [0, 0, 2.85]]}, {"site": "Se", "mean": -2.48, "tensor": [[-2.48, 0, 0], [0, -2.48, 0], [0, 0, -2.49]]}], "infrared_active_frequencies_cm-1": [72, 112, 140, 149], "permittivity_that_each_adds": [1.17, 0.48, 3.15, 1.37], "other_optical_frequencies_cm-1": [53, 70, 134, 169], "highest_polar_longitudinal_frequency_cm-1": 191}, "ground_state": {"method": "r²SCAN+rVV10", "program": "dft", "energy_above_hull_meV_per_atom": 12, "magnetic_order": "none"}, "notes_on_the_results": {"notes": ["The least direct gap is only 0.98 eV in r²SCAN+rVV10, whose gaps are usually too narrow, so the electronic permittivity and the figures that grow with it may be too large. In our tests r²SCAN's ε∞ was 7% above measurement in GaAs, but 29% in Cu₂O, whose band edge has d states.", "Of the 6.17 that the ions add to the mean permittivity, 3.15 comes from the vibration at 140 cm⁻¹ (kinetic energy 51% Sr and 47% Se), 1.37 from that at 149 cm⁻¹ (66% Sr and 34% Se) and 1.17 from that at 72 cm⁻¹ (51% Ag, 30% Sr and 19% Se). The polar vibrations' mean frequency, weighted by what each adds and taken over inverse squares, is 113 cm⁻¹.", "The lowest optical vibration's kinetic energy is 81% Ag and 19% Se, and the highest one's 95% Se.", "The structure's symmetry forbids piezoelectricity."]}, "run_times": {"this_property": ["r²SCAN+rVV10 finite-difference Γ-point phonons with their ground state (5 atoms, 240 k-points): 18 s on 16 vCPUs (Intel Xeon).", "r²SCAN DFPT permittivity and Born charges with their ground state (5 atoms, 240 k-points, 648-point k-mesh for the density and further k-points of its own for the field's response): 31 s on 16 vCPUs (AMD EPYC).", "Together these used 13 vCPU-minutes."]}}